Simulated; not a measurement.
{"series": "Responses to fields and strains: Al0.75Sc0.25N with 3 Zr on cation sites and 1 cation vacancy, in a cell of 48 formula units, as a film", "what_changes": "the strain", "about": "These values are gathered from the members' own records, and the series may have further members that aren't given here. A pair of members is compared in the methods that have both. The methods disagree on it if two put it in opposite orders, each by more than any stated margin, and it's otherwise too close to tell if one is within that margin. Signs are counted likewise. A percentage is null where the mean size is within the margin. Agreement between methods doesn't show that they're right.", "quantities": [{"quantity": "the wurtzite phase's static permittivity along c", "methods_and_checks": ["DFT, for one domain at 0 K, from structures that the learned potential PET-MAD proposed. Each functional has its own relaxations. Against measurements, the static permittivity of stress-free cells in r²SCAN+rVV10 had errors of −35 to +15% (9 values) in AlN and its alloys."], "members": [{"member": "-3%", "r²SCAN+rVV10": 13.16, "r²SCAN": 13.2, "PBEsol": 14.03, "LDA": 13.78}, {"member": "-2%", "r²SCAN+rVV10": 13.81, "r²SCAN": 13.81, "PBEsol": 14.8, "LDA": 14.58}, {"member": "-1%", "r²SCAN+rVV10": 14.51, "r²SCAN": 14.55, "PBEsol": 15.62, "LDA": 15.27}, {"member": "0%", "r²SCAN+rVV10": 15.1, "r²SCAN": 15.19, "PBEsol": 16.32, "LDA": 15.95}, {"member": "1%", "r²SCAN+rVV10": 15.76, "r²SCAN": 15.83, "PBEsol": 17.29, "LDA": 16.99}, {"member": "2%", "r²SCAN+rVV10": 16.71, "r²SCAN": 16.67, "PBEsol": 19.6}, {"member": "3%", "note": "Its own record lists a doubt. The wurtzite phase's ions don't respond linearly to fields of ±1 MV/cm in r²SCAN+rVV10, so its linear values may hold only for much smaller ones.", "r²SCAN+rVV10": 28.78, "r²SCAN": 18.18, "PBEsol": 20.56, "LDA": 20.27}], "agreement": {"margin": 0.05, "all methods": {"on_each_member's_sign": {"agree": 7, "disagree": 0}, "on_each_pair's_order": {"agree": 21, "disagree": 0}}, "r²SCAN against r²SCAN+rVV10": {"on_each_member's_sign": {"agree": 7, "disagree": 0}, "on_each_pair's_order": {"agree": 21, "disagree": 0}, "mean_difference": -1.49, "mean_absolute_difference_as_percent_of_the_mean_size": 9.2, "mean_absolute_difference_in_changes_between_members_as_percent_of_their_mean_size": 60.0}, "PBEsol against r²SCAN+rVV10": {"on_each_member's_sign": {"agree": 7, "disagree": 0}, "on_each_pair's_order": {"agree": 21, "disagree": 0}, "mean_difference": 0.0557, "mean_absolute_difference_as_percent_of_the_mean_size": 14.3, "mean_absolute_difference_in_changes_between_members_as_percent_of_their_mean_size": 64.7}, "LDA against r²SCAN+rVV10": {"on_each_member's_sign": {"agree": 6, "disagree": 0}, "on_each_pair's_order": {"agree": 15, "disagree": 0}, "mean_difference": -0.713, "mean_absolute_difference_as_percent_of_the_mean_size": 12.6, "mean_absolute_difference_in_changes_between_members_as_percent_of_their_mean_size": 58.4}}}, {"quantity": "the wurtzite phase's e33, in C/m²", "methods_and_checks": ["DFT, for one domain at 0 K, from structures that the learned potential PET-MAD proposed. Each functional has its own relaxations. Against measurements, the constants e of stress-free cells in r²SCAN+rVV10 had errors of −13 to +24% (14 values) in AlN and its alloys."], "members": [{"member": "-3%", "r²SCAN+rVV10": 1.86, "r²SCAN": 1.75, "PBEsol": 1.97, "LDA": 2.14}, {"member": "-2%", "r²SCAN+rVV10": 2.25, "r²SCAN": 2.14, "PBEsol": 2.4, "LDA": 2.55}, {"member": "-1%", "r²SCAN+rVV10": 2.51, "r²SCAN": 2.45, "PBEsol": 2.68, "LDA": 2.76}, {"member": "0%", "r²SCAN+rVV10": 2.69, "r²SCAN": 2.65, "PBEsol": 2.91, "LDA": 3.01}, {"member": "1%", "r²SCAN+rVV10": 2.93, "r²SCAN": 2.86, "PBEsol": 3.25, "LDA": 3.39}, {"member": "2%", "r²SCAN+rVV10": 3.28, "r²SCAN": 3.16, "PBEsol": 4.05}, {"member": "3%", "note": "Its own record lists a doubt. The wurtzite phase's ions don't respond linearly to fields of ±1 MV/cm in r²SCAN+rVV10, so its linear values may hold only for much smaller ones.", "r²SCAN+rVV10": 6.95, "r²SCAN": 3.73, "PBEsol": 3.74, "LDA": 3.91}], "agreement": {"margin": 0.015, "all methods": {"on_each_member's_sign": {"agree": 7, "disagree": 0}, "on_each_pair's_order": {"agree": 20, "disagree": 1}}, "r²SCAN against r²SCAN+rVV10": {"on_each_member's_sign": {"agree": 7, "disagree": 0}, "on_each_pair's_order": {"agree": 21, "disagree": 0}, "mean_difference": -0.533, "mean_absolute_difference_as_percent_of_the_mean_size": 16.6, "mean_absolute_difference_in_changes_between_members_as_percent_of_their_mean_size": 54.6}, "PBEsol against r²SCAN+rVV10": {"on_each_member's_sign": {"agree": 7, "disagree": 0}, "on_each_pair's_order": {"agree": 20, "disagree": 1}, "mean_difference": -0.21, "mean_absolute_difference_as_percent_of_the_mean_size": 22.0, "mean_absolute_difference_in_changes_between_members_as_percent_of_their_mean_size": 70.0}, "LDA against r²SCAN+rVV10": {"on_each_member's_sign": {"agree": 6, "disagree": 0}, "on_each_pair's_order": {"agree": 15, "disagree": 0}, "mean_difference": -0.238, "mean_absolute_difference_as_percent_of_the_mean_size": 24.2, "mean_absolute_difference_in_changes_between_members_as_percent_of_their_mean_size": 64.1}}}, {"quantity": "the wurtzite phase's d33 with its plane clamped, in pm/V", "methods_and_checks": ["DFT, for one domain at 0 K, from structures that the learned potential PET-MAD proposed. Each functional has its own relaxations. Against measurements, the constants d of stress-free cells in r²SCAN+rVV10 had errors of −22 to +28% (9 values) in AlN and its alloys."], "members": [{"member": "-3%", "r²SCAN+rVV10": 6.94, "r²SCAN": 6.46, "PBEsol": 8.08, "LDA": 8.59}, {"member": "-2%", "r²SCAN+rVV10": 9.14, "r²SCAN": 8.66, "PBEsol": 10.88, "LDA": 11.13}, {"member": "-1%", "r²SCAN+rVV10": 10.78, "r²SCAN": 10.58, "PBEsol": 12.93, "LDA": 12.68}, {"member": "0%", "r²SCAN+rVV10": 12.25, "r²SCAN": 12.07, "PBEsol": 15.08, "LDA": 14.99}, {"member": "1%", "r²SCAN+rVV10": 14.57, "r²SCAN": 14.11, "PBEsol": 19.05, "LDA": 19.45}, {"member": "2%", "r²SCAN+rVV10": 18.7, "r²SCAN": 17.53, "PBEsol": 31.74}, {"member": "3%", "note": "Its own record lists a doubt. The wurtzite phase's softest strain has a modulus of 26 GPa in r²SCAN+rVV10, 119 GPa in r²SCAN, 115 GPa in PBEsol and 118 GPa in LDA, so the constants d that involve it are uncertain. The wurtzite phase's ions don't respond linearly to fields of ±1 MV/cm in r²SCAN+rVV10, so its linear values may hold only for much smaller ones.", "r²SCAN+rVV10": 230.67, "r²SCAN": 25.95, "PBEsol": 30.41, "LDA": 32.0}], "agreement": {"margin": 0.05, "all methods": {"on_each_member's_sign": {"agree": 7, "disagree": 0}, "on_each_pair's_order": {"agree": 20, "disagree": 1}}, "r²SCAN against r²SCAN+rVV10": {"on_each_member's_sign": {"agree": 7, "disagree": 0}, "on_each_pair's_order": {"agree": 21, "disagree": 0}, "mean_difference": -29.7, "mean_absolute_difference_as_percent_of_the_mean_size": 68.5, "mean_absolute_difference_in_changes_between_members_as_percent_of_their_mean_size": 88.7}, "PBEsol against r²SCAN+rVV10": {"on_each_member's_sign": {"agree": 7, "disagree": 0}, "on_each_pair's_order": {"agree": 20, "disagree": 1}, "mean_difference": -25.0, "mean_absolute_difference_as_percent_of_the_mean_size": 74.5, "mean_absolute_difference_in_changes_between_members_as_percent_of_their_mean_size": 93.3}, "LDA against r²SCAN+rVV10": {"on_each_member's_sign": {"agree": 6, "disagree": 0}, "on_each_pair's_order": {"agree": 15, "disagree": 0}, "mean_difference": -30.9, "mean_absolute_difference_as_percent_of_the_mean_size": 74.5, "mean_absolute_difference_in_changes_between_members_as_percent_of_their_mean_size": 89.9}}}, {"quantity": "the wurtzite phase's thickness coupling kt², in %", "methods_and_checks": ["DFT, for one domain at 0 K, from structures that the learned potential PET-MAD proposed. Each functional has its own relaxations. Against measurements, the coupling of stress-free cells in r²SCAN+rVV10 had errors of −4 to +94% (7 values) in AlN and its alloys."], "members": [{"member": "-3%", "r²SCAN+rVV10": 10.0, "r²SCAN": 8.8, "PBEsol": 11.4, "LDA": 13.1}, {"member": "-2%", "r²SCAN+rVV10": 14.4, "r²SCAN": 13.2, "PBEsol": 16.6, "LDA": 18.0}, {"member": "-1%", "r²SCAN+rVV10": 17.4, "r²SCAN": 16.8, "PBEsol": 20.1, "LDA": 20.6}, {"member": "0%", "r²SCAN+rVV10": 19.8, "r²SCAN": 19.2, "PBEsol": 23.3, "LDA": 24.2}, {"member": "1%", "r²SCAN+rVV10": 23.4, "r²SCAN": 22.3, "PBEsol": 28.8, "LDA": 30.5}, {"member": "2%", "r²SCAN+rVV10": 29.3, "r²SCAN": 27.3, "PBEsol": 42.6}, {"member": "3%", "note": "Its own record lists a doubt. The wurtzite phase's ions don't respond linearly to fields of ±1 MV/cm in r²SCAN+rVV10, so its linear values may hold only for much smaller ones.", "r²SCAN+rVV10": 86.3, "r²SCAN": 37.6, "PBEsol": 38.5, "LDA": 41.1}], "agreement": {"margin": 0.15, "all methods": {"on_each_member's_sign": {"agree": 7, "disagree": 0}, "on_each_pair's_order": {"agree": 20, "disagree": 1}}, "r²SCAN against r²SCAN+rVV10": {"on_each_member's_sign": {"agree": 7, "disagree": 0}, "on_each_pair's_order": {"agree": 21, "disagree": 0}, "mean_difference": -7.91, "mean_absolute_difference_as_percent_of_the_mean_size": 27.6, "mean_absolute_difference_in_changes_between_members_as_percent_of_their_mean_size": 55.6}, "PBEsol against r²SCAN+rVV10": {"on_each_member's_sign": {"agree": 7, "disagree": 0}, "on_each_pair's_order": {"agree": 20, "disagree": 1}, "mean_difference": -2.76, "mean_absolute_difference_as_percent_of_the_mean_size": 38.0, "mean_absolute_difference_in_changes_between_members_as_percent_of_their_mean_size": 72.8}, "LDA against r²SCAN+rVV10": {"on_each_member's_sign": {"agree": 6, "disagree": 0}, "on_each_pair's_order": {"agree": 15, "disagree": 0}, "mean_difference": -3.97, "mean_absolute_difference_as_percent_of_the_mean_size": 38.9, "mean_absolute_difference_in_changes_between_members_as_percent_of_their_mean_size": 64.7}}}, {"quantity": "the wurtzite phase's C33, in GPa", "methods_and_checks": ["DFT, for one domain at 0 K, from structures that the learned potential PET-MAD proposed. Each functional has its own relaxations. Against measurements, the stiffness of stress-free cells in r²SCAN+rVV10 had errors of −16 to +14% (19 values) in AlN and its alloys."], "members": [{"member": "-3%", "r²SCAN+rVV10": 269.0, "r²SCAN": 271.0, "PBEsol": 244.0, "LDA": 249.0}, {"member": "-2%", "r²SCAN+rVV10": 246.0, "r²SCAN": 247.0, "PBEsol": 220.0, "LDA": 229.0}, {"member": "-1%", "r²SCAN+rVV10": 233.0, "r²SCAN": 232.0, "PBEsol": 208.0, "LDA": 218.0}, {"member": "0%", "r²SCAN+rVV10": 220.0, "r²SCAN": 219.0, "PBEsol": 193.0, "LDA": 201.0}, {"member": "1%", "r²SCAN+rVV10": 201.0, "r²SCAN": 203.0, "PBEsol": 170.0, "LDA": 174.0}, {"member": "2%", "r²SCAN+rVV10": 176.0, "r²SCAN": 180.0, "PBEsol": 128.0}, {"member": "3%", "note": "Its own record lists a doubt. The wurtzite phase's ions don't respond linearly to fields of ±1 MV/cm in r²SCAN+rVV10, so its linear values may hold only for much smaller ones.", "r²SCAN+rVV10": 30.0, "r²SCAN": 144.0, "PBEsol": 123.0, "LDA": 122.0}], "agreement": {"margin": 1.5, "all methods": {"on_each_member's_sign": {"agree": 7, "disagree": 0}, "on_each_pair's_order": {"agree": 21, "disagree": 0}}, "r²SCAN against r²SCAN+rVV10": {"on_each_member's_sign": {"agree": 7, "disagree": 0}, "on_each_pair's_order": {"agree": 21, "disagree": 0}, "mean_difference": 17.3, "mean_absolute_difference_as_percent_of_the_mean_size": 9.1, "mean_absolute_difference_in_changes_between_members_as_percent_of_their_mean_size": 40.0}, "PBEsol against r²SCAN+rVV10": {"on_each_member's_sign": {"agree": 7, "disagree": 0}, "on_each_pair's_order": {"agree": 21, "disagree": 0}, "mean_difference": -12.7, "mean_absolute_difference_as_percent_of_the_mean_size": 20.0, "mean_absolute_difference_in_changes_between_members_as_percent_of_their_mean_size": 49.2}, "LDA against r²SCAN+rVV10": {"on_each_member's_sign": {"agree": 6, "disagree": 0}, "on_each_pair's_order": {"agree": 15, "disagree": 0}, "mean_difference": -1.0, "mean_absolute_difference_as_percent_of_the_mean_size": 15.8, "mean_absolute_difference_in_changes_between_members_as_percent_of_their_mean_size": 45.6}}}]}